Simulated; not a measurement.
{"formula": "Zr2RuPtSb2", "space_group": "I-42d", "property": "Seebeck coefficient against doping and temperature", "of": {"carriers": "electrons"}, "method": {"name": "Boltzmann equation at a constant relaxation time, on HSE06's bands with spin–orbit coupling, as our own script fitted them to its levels and r²SCAN's", "program": "The DFT code and BoltzTraP2 26.3.1", "known_error": "In our only tests with gaps over 1 eV in r²SCAN, on three oxides and TiCoSb, whose gaps reach 2.2 eV, it fell short of all 14 measured coefficients, typically by a third."}, "notes": ["BoltzTraP2 interpolated the bands from 150 k-points that symmetry leaves distinct, and misses further points near the edges by about 2 meV.", "In an intermetallic compound of a transition metal, HSE06 can make the gap far too wide.", "Each mass is that of one parabolic band with as many electrons and the same conductivity or Seebeck coefficient.", "The values without an axis are for grains of all orientations side by side.", "While one sign of carrier conducts, the coefficient depends on how the relaxation time changes with energy, and not on its length. The second set of values has scattering in proportion to the density of states, which in doped crystals missed measurements by more, nearly always falling short, and sometimes had the wrong sign.", "Doping only moves the Fermi level in the static crystal's bands, which is crude at 10²¹ per cm³. Phonon drag and polarons are left out, and whether the crystal can be so doped or so heated isn't calculated.", "The remaining notes are on the crystal's structure and ground state.", "The gap in r²SCAN is typically 20 to 30% too narrow, by our tests."], "caution": "Some of these results are doubtful; see the notes after them.", "structure": {"cell": {"a": 6.347, "c": 12.655}, "sites": [["Zr", "8d", 0.2464, 0.25, 0.125], ["Ru", "4a", 0, 0, 0], ["Pt", "4b", 0, 0, 0.5], ["Sb", "8d", 0.7597, 0.25, 0.125]], "relaxed_in": "r²SCAN", "starting_structure": "a calculated one from the Open Quantum Materials Database"}, "values": {"net_doping_per_cm3": [1e+18, 1e+19, 1e+20, 1e+21], "seebeck_coefficient_microvolt_per_K": {"300 K": [-552, -356, -172, -55], "600 K": [-653, -456, -263, -108], "900 K": [-717, -519, -324, -153]}, "seebeck_coefficient_with_scattering_by_density_of_states_microvolt_per_K": {"300 K": [-493, -297, -122, -22], "600 K": [-587, -390, -199, -49], "900 K": [-643, -445, -250, -79]}, "seebeck_coefficient_by_axis_microvolt_per_K": {"a": {"300 K": [-556, -359, -174, -58], "600 K": [-656, -458, -266, -110], "900 K": [-719, -522, -326, -154]}, "c": {"300 K": [-541, -345, -166, -42], "600 K": [-642, -445, -253, -99], "900 K": [-707, -510, -315, -149]}}, "conductivity_over_relaxation_time_1e18_per_ohm_m_s": {"300 K": [0.026, 0.26, 2.5, 20], "600 K": [0.023, 0.22, 2.2, 19], "900 K": [0.02, 0.2, 1.9, 17]}, "conductivity_over_relaxation_time_by_axis_1e18_per_ohm_m_s": {"a": {"300 K": [0.03, 0.3, 2.9, 24], "600 K": [0.027, 0.27, 2.7, 23], "900 K": [0.024, 0.24, 2.4, 21]}, "c": {"300 K": [0.016, 0.16, 1.5, 10], "600 K": [0.013, 0.13, 1.3, 9.6], "900 K": [0.011, 0.11, 1.1, 8.8]}}, "undoped_seebeck_coefficient_microvolt_per_K": {"900 K": 159}, "undoped_seebeck_coefficient_with_scattering_by_density_of_states_microvolt_per_K": {"900 K": 178}, "undoped_seebeck_coefficient_by_axis_microvolt_per_K": {"a": {"900 K": 88}, "c": {"900 K": 384}}, "undoped_conductivity_over_relaxation_time_1e18_per_ohm_m_s": {"900 K": 0.00054}, "undoped_conductivity_over_relaxation_time_by_axis_1e18_per_ohm_m_s": {"a": {"900 K": 0.00061}, "c": {"900 K": 0.00039}}, "undoped_carriers_of_each_sign_per_cm3": {"900 K": 1.2e+16}, "fermi_level_above_the_conduction_band_bottom_eV": {"300 K": [-0.1, -0.04, 0.03, 0.19], "600 K": [-0.26, -0.14, -0.02, 0.17], "900 K": [-0.45, -0.27, -0.09, 0.14]}, "conductivity_mass_in_electron_masses": {"300 K": [1.1, 1.1, 1.1, 1.4], "600 K": [1.3, 1.3, 1.3, 1.5], "900 K": [1.4, 1.4, 1.5, 1.7]}, "seebeck_mass_in_electron_masses": {"300 K": [1.6, 1.6, 1.6, 1.9], "600 K": [1.7, 1.7, 1.8, 2.0], "900 K": [1.9, 1.9, 1.9, 2.1]}, "highest_power_factor_over_relaxation_time_1e10_W_per_m_K2_s": {"300 K": 7.6, "600 K": 22, "900 K": 39}, "doping_at_that_power_factor_per_cm3": {"300 K": 2e+20, "600 K": 7e+20, "900 K": 1e+21}, "seebeck_coefficient_at_that_power_factor_microvolt_per_K": {"300 K": -125, "600 K": -128, "900 K": -153}, "gap_of_these_bands_eV": 1.59}, "ground_state": {"method": "r²SCAN", "program": "dft", "energy_above_hull_meV_per_atom": 0, "magnetic_order": "none"}, "notes_on_the_results": {"notes": ["The bands are r²SCAN's, corrected by a fit to HSE06's own levels at 47 k-points. Near the edges the fit misses a point that is left out of it by about 6 meV, on average.", "The bands have a gap of 1.59 eV, against a gap of 1.33 eV in r²SCAN with spin–orbit coupling.", "Within 0.3 eV of their bottom, the conduction bands have minima at a point near k = (0, 0, 0.81) (2 valleys), at the zone-boundary point k = (0, 0, 1) (one valley, in one spin–orbit branch, 0.04 eV higher), at Γ (one valley, 0.26 eV higher) and at the zone-boundary point k = (0, 0, 1) (one valley, shared by 2 bands, 0.29 eV higher). Here k is in the reciprocal axes of the conventional cell. Valleys with a barrier of under 15 meV between them count as one. Where the coupling parts the spins, a valley that is named for a point may lie beside it.", "The undoped values hang on the gap, and the coefficient above all on the assumption that electrons and holes have the same relaxation time. At 900 K they hold only for a perfect crystal, since a real one's defects can outnumber so few carriers. At 300 and 600 K the gap is too wide for the sums to give them.", "The highest power factor is sought among the dopings of 10¹⁷ to 10²¹ per cm³ that give the coefficient the carriers' own sign, and leave the Fermi level within 0.5 eV of the gap. At 900 K it is still rising at one of those limits."]}, "run_times": {"this_property": ["r²SCAN+SOC single point with band energies, 4 runs (12 atoms, 36 k-points): from 23 s (bands at 20 k-points) to 49 s (bands at 65 k-points) on 16 vCPUs (AMD EPYC), summing to 2.3 min.", "r²SCAN+SOC single point with band energies, 2 runs (12 atoms, 36 k-points): 31 s (bands at 5 k-points) and 34 s (bands at 4 k-points) on 4 vCPUs (AMD EPYC).", "Gaussian-process model of a hybrid's correction to the bands, 4 runs: 1 to 3 s each on 4 vCPUs (Intel Xeon), summing to 8 s.", "HSE06+SOC single point with band energies, 4 runs (12 atoms, 16 k-points, light settings): from 2.9 min (bands at 9 k-points) to 3.4 min (bands at 12 k-points) on 16 vCPUs (AMD EPYC), summing to 12 min.", "BoltzTraP2, band interpolation and Boltzmann transport (12 atoms, 32 bands, 150 irreducible k-points): 8 s on 4 vCPUs (Intel Xeon).", "BoltzTraP2, band interpolation and search for valleys (12 atoms, 32 bands, 150 irreducible k-points): 3 s on 4 vCPUs (Intel Xeon).", "Together these used 4.0 vCPU-hours."]}}